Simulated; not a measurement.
{"formula": "Ca2AgBiS4", "space_group": "Fmm2", "property": "point defect", "of": {"defect": "Tb on Ca's site"}, "method": {"name": "r²SCAN supercell at one k-point, searched from several starting structures in PBEsol, corrected for its size, and set against HSE06's band edges, with the 4f electrons of Tb held in the core, as many as Tb³⁺ has", "program": "VASP 6.6.1, with our DFT code for the band edges and the permittivity, and pydefect 0.10.1 for the correction", "known_error": "This sort of defect wasn't checked systematically, but donors' levels deeper than 0.1 eV were 0.4 eV from measured ones on average, and anion vacancies' 0.6 eV; any level at which the 4f shell of Tb gains or loses an electron is missing, and so is any charge that needs one; formation energies were 0.5 eV off for Schottky and Frenkel pairs, nearly all in halides, and a like calculation of neutral oxygen vacancies was 0.8 eV off."}, "notes": ["Charges from +1 to −1 were calculated, in a supercell of 48 atoms whose images lie 10.6 Å apart. There, at one mean-value k-point, away from Γ, VASP relaxed twelve defect structures with PBEsol, and then, with r²SCAN, the best at each charge that the defect held. A relaxation stops, often at its first step in the second functional, once it is predicted to gain under 4 meV more in the first or 8 meV in the second, and that gain is counted. One that runs out of steps may have up to 50 meV left. The size correction (after Kumagai and Oba) uses a static permittivity of 26 to 71 by axis.", "The 4f electrons of Tb are held in the core, so any band edge, level or trapping that they would bring is left out.", "Only the nearest neighbours are listed, so longer bonds may be left out.", "The remaining notes are on the crystal's structure and ground state.", "The ground state's two gaps alone don't show whether spin–orbit coupling has inverted the bands.", "r²SCAN puts Cu's and Ag's filled d levels too high, so such a compound's gap is typically 0.6 to 1.1 eV too narrow, and can close.", "With spin–orbit coupling a gap in r²SCAN is usually too narrow, unless the bands are inverted, so it needn't be nearer the real one than the gap without."], "caution": "Some of these results are doubtful; see the notes after them.", "values": {"host_band_gap_eV": 1.31, "stable_charges": [1, 0], "transition_levels": [{"charges": "+1/0", "above_valence_band_eV": 1.31, "below_conduction_band_eV": 0.0, "kind": "shallow donor"}], "formation_energy_with_fermi_level_at_valence_band_top_eV": {"+1": -0.49, "0": 0.82}, "formation_energy_with_fermi_level_in_mid_gap_eV": 0.16, "growth_for_these_energies": {"favours_the_defect": "most", "chemical_potentials_from_elements_at_0_K_eV": {"Tb": -5.48, "Ca": -4.53}, "in_equilibrium_with": ["the phases into which the crystal would decompose, in its place", "elemental Ag", "solid CaS from the Materials Project", "solid AgBiS₂ from our own calculations", "solid AgBi₃S₅ from the Materials Project", "solid TbAgS₂ (structure by analogy)"]}}, "structure": {"cell": {"a": 8.003, "b": 11.466, "c": 8.03}, "sites": [["Ag", "4a", 0, 0, 0], ["Ca", "8b", 0.25, 0.25, 0.2178], ["Bi", "4a", 0, 0, 0.4846], ["S", "8c", 0, 0.2459, 0.4687], ["S", "8d", 0.2394, 0, 0.7117]], "relaxed_in": "r²SCAN", "starting_structure": "a calculated one from the Alexandria database"}, "ground_state": {"method": "r²SCAN", "program": "our DFT code", "energy_above_hull_meV_per_atom": 13, "magnetic_order": "none"}, "notes_on_the_results": {"notes": ["Aligned by the mean electrostatic potential, HSE06's valence-band top lies 0.35 eV below r²SCAN's, and its conduction-band bottom 0.05 eV above r²SCAN's, whose gap is 0.91 eV with the supercell's settings. These values leave out spin–orbit coupling, which narrows the ground state's gap by 0.68 eV. Unless it is said below, a deep level stays put while those edges move, so its depth changes by that edge's shift.", "The level (+1/0) is shallow: no deeper state of its electron was found by a search that began in PBEsol, and a hydrogen-like model with a calculated band mass of 0.25 free-electron masses binds it by under 0.01 eV.", "At a charge of +1, it has 6 S at 2.74 to 2.82 Å, where Ca had 6 S at 2.83 to 2.87 Å.", "These energies put the crystal 13 meV per atom above its competing phases of other formulas, which is within the functional's error, so it is taken as level with them, which narrows the chemical potentials' range or fixes them.", "With the Fermi level at the valence-band top, the formation energy is 2.93 eV at a charge of −1. By these runs that charge is never stable, and in a larger cell the defect may not keep it.", "With the Fermi level less than 0.49 eV above the valence-band top its energy is below zero, so it would form until it had pushed the Fermi level back."]}, "run_times": {"this_property": ["Our DFT code, r²SCAN single point (8 atoms, 4×4×4 k-mesh): 14 s on 4 vCPUs (AMD EPYC).", "Our DFT code, HSE06 single point with band energies (8 atoms, 75 k-points, bands at 7 k-points): 79 s on 16 vCPUs (AMD EPYC).", "Our DFT code, HSE06 single point (8 atoms, 75 k-points): 37 s on 16 vCPUs (AMD EPYC).", "Our DFT code, r²SCAN single point with band energies (8 atoms, 5×5×5 k-mesh, bands at 4 k-points): 10 s on 4 vCPUs (AMD EPYC).", "Our DFT code, r²SCAN DFPT Γ-point phonons, permittivity and Born charges with their ground state (8 atoms, 128 k-points, 9×9×9 k-mesh for the density and further k-points of its own for the field's response): 2.1 min on 16 vCPUs (AMD EPYC).", "Our DFT code, r²SCAN DFPT Γ-point phonons with their ground state (8 atoms, 432 k-points): 50 s on 16 vCPUs (AMD EPYC).", "pydefect, finite-size charge corrections, 11 runs: 2 to 3 s each on 4 vCPUs (AMD EPYC), summing to 26 s.", "Its runs, timed or not, include those on the perfect crystal, and any on an element, but not those behind its hull of competing phases."]}}